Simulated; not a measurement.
{"formula": "CoInTiS3", "space_group": "P2_1/m", "property": "surface energy and band edges", "of": {"face": "(1 0 -2)", "termination": "S (out of TiS), with Ti (out of TiS) at 1.09 Å and InS at 1.84 Å beneath it as cut"}, "method": {"name": "r²SCAN on a slab, with HSE06 for the band edges that are marked so", "program": "dft", "known_error": "Magnets with a gap are untested, and on ten faces of other crystals ionisation energies were on average 0.8 eV too low in r²SCAN and 0.4 eV off in HSE06, and up to 1.7 and 1.1 too low."}, "notes": ["The slab was started in the crystal's magnetic order, and no other was tried at the face.", "Layers, chains or molecules can stay where the learned potential left them, with forces under the limit, so the outer atoms' moves are unsure.", "The moments are sizes, for each element's outermost atoms, however deep those lie. Each is within a sphere whose radius is about 0.4 of its atom's shortest bond, so a change in that bond at the face changes the value by that alone.", "The cut isn't flat, but goes round some atoms.", "The cut breaks 4.0 Ti–S (2.54 Å) bonds per nm², besides 7.9 In–S (3.34 Å) contacts, for the two new faces together.", "The slab's atoms weren't shaken in DFT, so any distortion that orders the orbitals at the face may have been missed. In our tests with a U on six faces whose ions have a choice of orbitals, shaking lowered two surface energies, by 12 and 23%.", "The slab is bare and stoichiometric. A learned potential (PET-OMat) chose its cut and starting positions, from which r²SCAN relaxed it, with its middle held. A reconstruction may have been missed.", "The remaining notes are on the crystal's structure and ground state.", "A non-collinear magnetic order, of which none was calculated, may be lower.", "r²SCAN's large moments can open a gap in a chalcogenide or pnictide of Fe, Co or Ni that is really a metal, as FeSe is, though a real gap may also be over twice as wide.", "r²SCAN can choose the wrong magnetic order, or give one to a crystal that really has none.", "r²SCAN puts the magnetic metals Cr, Fe and Co too low in energy beside many of their compounds, so this crystal's energy above the hull may be too high."], "caution": "The crystal's structure or ground state is in some doubt; see the notes after the results.", "structure": {"cell": {"a": 7.755, "b": 3.497, "c": 10.031, "beta": 115.28}, "sites": [["Co", "2e", 0.0627, 0.25, 0.1158], ["In", "2e", 0.3269, 0.25, 0.7814], ["Ti", "2e", 0.7115, 0.25, 0.6643], ["S", "2e", 0.0783, 0.25, 0.3425], ["S", "2e", 0.5457, 0.25, 0.3847], ["S", "2e", 0.7686, 0.25, 0.9173]], "relaxed_in": "r²SCAN", "starting_structure": "a calculated one from the Alexandria database", "slab": {"atoms": 60, "thickness_A": 24.4, "surface_cell": {"a": 3.5, "b": 14.43, "gamma": 90.0}}}, "values": {"surface_energy_J_per_m2": 0.25, "ionisation_energy_eV": 5.12, "electron_affinity_eV": 4.57, "ionisation_energy_hse06_eV": 5.51, "electron_affinity_hse06_eV": 4.39, "gap_at_face_eV": 0.55, "tensile_surface_stress_averaged_over_directions_N_per_m": 0.3, "outer_atoms_move_out_from_slab_middle_A": {"S": -0.04}, "moment_within_spheres_of_topmost_atoms_μB": {"Co": 1.69}, "their_moment_within_spheres_in_the_crystal_μB": {"Co": 1.73}}, "ground_state": {"method": "r²SCAN", "program": "dft", "energy_above_hull_meV_per_atom": 73, "magnetic_order": "antiferromagnetic"}, "notes_on_the_results": {"notes": ["The remaining notes are on the crystal's structure and ground state.", "The crystal's relaxation moved far from the starting structure."]}, "run_times": {"this_property": ["The learned potential PET-OMat, first guess at the structure, which DFT may not use (12 atoms): 10 s on 4 vCPUs (AMD EPYC).", "The learned potential PET-OMat, screening and relaxations of candidate slabs, 3 runs (at most 96 atoms): from 51 s (1 face) to 5.8 min (15 faces) on 16 vCPUs (AMD EPYC), summing to 8.0 min.", "r²SCAN relaxation in a fixed cell, 6 runs (spin-polarised, cell with vacuum): from 30 s (24 atoms, 21 k-points, 5 steps) to 3.2 min (60 atoms, 14 k-points, 6 steps) on 16 vCPUs (AMD EPYC), summing to 6.9 min.", "r²SCAN single point, 12 runs (spin-polarised): from 8 s (12 atoms, 126 k-points) to 94 s (60 atoms, 18 k-points, cell with vacuum) on 16 vCPUs, summing to 6.7 min.", "r²SCAN single point with band energies, 3 runs (spin-polarised, cell with vacuum): from 58 s (36 atoms, 27 k-points, bands at 23 k-points) to 3.1 min (36 atoms, 36 k-points, bands at 28 k-points) on 16 vCPUs, summing to 7.2 min.", "r²SCAN single point with band energies, 2 runs (12 atoms, bands at 1 k-point, spin-polarised): 32 s (30 k-points) and 60 s (72 k-points) on 4 vCPUs (Intel Xeon).", "HSE06 single point with band energies (12 atoms, 30 k-points, bands at 5 k-points, spin-polarised): 2.1 min on 16 vCPUs (Intel Xeon).", "HSE06 single point, 3 runs (spin-polarised, cell with vacuum): from 94 s (24 atoms, 10 k-points) to 7.0 min (36 atoms, 10 k-points) on 16 vCPUs, summing to 10 min.", "Together these used 11 vCPU-hours.", "These runs were for 3 cuts of its faces together."]}}